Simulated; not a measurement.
{"title": "Diffusion of Pd through C49 TiSi₂, by Si vacancies", "series": ["Guests in C49 TiSi₂, on the Si site", "Pd in silicides, on a non-metal's site"], "method": "Plane-wave PAW DFT in our DFT code, in a neutral periodic cell of the ideal crystal, of fixed size, at 0 K, with no zero-point energy or spin–orbit coupling. The learned potential PET-OMat-S 1.0 proposed starting structures, and gives none of the values. r²SCAN relaxed them with quicker settings: a 2×2×2 k-mesh, a smearing of 0.2 eV, coarser grids, larger cores for a host's late metals, and plane waves that fade out around 390 eV. r²SCAN's energies are single points at those structures, on a 5×5×5 mesh (interpolated from a coarser one) with that cutoff at 390 eV and a search for lower electronic and magnetic states, and are extrapolated from a smearing of 0.1 eV to none. PBEsol, RPBE and optB86b-vdW gave single points on the coarse mesh, with spin only where r²SCAN has moments and with those structures stretched to each one's own lattice, and take r²SCAN's correction for the mesh.", "search": "The potential found 31 forms and tried 66 paths between them. r²SCAN then made 19 relaxations, screened the saddles that could matter by single points, and made 6 climbing-image elastic bands, from bent starts. No saddle's vibrations were calculated. The search allows one vacancy, within 4.8 Å of the guest, and at most one host atom on a wrong site, so it leaves out clusters of vacancies. This is diffusion through the perfect lattice, while in a real film grain boundaries are often much faster.", "definitions": "The migration barrier is the highest saddle of the lowest path found on which the guest can travel without end, over the defect's lowest form. The pair has to travel as a whole, so the vacancy must also get round the guest, or leave it and come back. A binding energy is positive where the two attract. The activation energies are the highest saddle over the lone guest on its site, with and without the cost of making the vacancy, and hold at low temperature while few guests are paired. But where a vacancy costs less than the binding energy, most guests on these sites are paired in equilibrium, so the one with equilibrium vacancies counts from the pair, and equals the migration barrier. Clusters aren't allowed for. A guest that prefers another sort of site has to pay that difference too. A removed host atom goes to a reservoir at either of two limits. Each is where the host meets that pure element (hexagonal close-packed Ti; diamond-cubic Si) or, if that comes first, where the other element's vacancies cost nothing. Each method has its own limits, which are named as in r²SCAN. These are outer bounds, which ignore antisites, the host's other compounds and any that the guest would form. A relaxation volume is by how much the defect would swell the crystal at a fixed shape (which the bulk modulus also assumes), and directions are on the conventional cell's three axes.", "known_errors": "Against measurements, the main method's activation energies with equilibrium vacancies, taken at a pure element's chemical potential or midway between the two and not at these records' narrower limits, were 51% off on average (2.25 eV, and at worst 101% too high, for Mo in MoSi₂) for 10 cases in TiC, ZrC, NbC, NiAl, MoSi₂, TiSi₂, CoSi₂ and TiN, and 9 were too high. That misses our mark for the values. The other functionals erred alike. The cell's size and the search's limits explain a part. The rest, which wasn't tested, is probably that real samples are off stoichiometry, and diffuse by clusters of defects or along boundaries. So diffusion in a real film may be many decades faster. The barrier wasn't checked apart from the other terms. In tests, a final mesh 1.6 times as dense moved 9 barriers by 0.01 eV on average (0.4% of their size, and 0.03 eV at most), and 21 vacancies' formation energies by 0.03 eV on average (1.4% of their size, and 0.13 eV at most). Cells of twice the size moved 14 barriers by 0.09 eV on average (3.0% of their size, and 0.39 eV at most), and 12 vacancies' formation energies by 0.07 eV on average (2.3% of their size, and 0.29 eV at most). VASP in our DFT code's place moved 7 barriers by 0.01 eV on average (0.3% of their size, and 0.02 eV at most), and 4 vacancies' formation energies by 0.01 eV on average (0.3% of their size, and 0.02 eV at most). The search can miss a lower path or form. Of 53 routes that a test searched again, twice as hard and with other potentials, 4 ended with a saddle or a resting form over 0.1 eV lower, and 2 with one that much higher, by up to 23% of the barrier. Binding energies are less sure in proportion. The denser mesh moved 7 of them by 0.03 eV on average (9% of their size, and 0.06 eV at most), and the larger cells moved 10 by 0.04 eV (10%, and 0.14 eV at most).", "host": {"name": "C49 TiSi₂", "structure": "ZrSi₂ type (C49)", "space_group": "Cmcm (63)", "r²SCAN lattice constants, Å": [3.527, 13.514, 3.565], "r²SCAN bulk modulus, GPa": 139, "supercell": "120 sites, at least 13.2 Å from their images", "formation energy, eV per atom": {"r²SCAN": -0.55, "PBEsol": -0.67, "RPBE": -0.52, "optB86b-vdW": -0.57}, "r²SCAN mean Bader charges, e": {"Ti": 1.25, "Si": -0.62}, "r²SCAN chemical potentials, in eV from the pure elements'": {"Ti-rich (where Si vacancies cost nothing)": {"Ti": -0.25, "Si": -0.71}, "Si-rich": {"Ti": -1.66, "Si": 0.0}}}, "values": {"migration barrier, eV": {"r²SCAN": 1.17, "PBEsol": 1.14, "RPBE": 1.07, "optB86b-vdW": 1.04}, "vacancy's formation energy, eV": {"against pure Si": {"r²SCAN": 0.71, "PBEsol": 1.14, "RPBE": 0.69, "optB86b-vdW": 0.88}, "Ti-rich (where Si vacancies cost nothing)": {"r²SCAN": 0.0, "PBEsol": 0.14, "RPBE": 0.0, "optB86b-vdW": 0.03}, "Si-rich": {"r²SCAN": 0.71, "PBEsol": 1.14, "RPBE": 0.69, "optB86b-vdW": 0.88}}, "activation energy with equilibrium vacancies, eV": {"Ti-rich (where Si vacancies cost nothing)": {"r²SCAN": 1.41, "PBEsol": 1.48, "RPBE": 1.26, "optB86b-vdW": 1.27}, "Si-rich": {"r²SCAN": 2.11, "PBEsol": 2.49, "RPBE": 1.95, "optB86b-vdW": 2.12}}, "binding energy of the lowest pair, eV": {"r²SCAN": -0.24, "PBEsol": -0.21, "RPBE": -0.19, "optB86b-vdW": -0.2}, "activation energy at a fixed concentration of vacancies, eV": {"r²SCAN": 1.41, "PBEsol": 1.34, "RPBE": 1.26, "optB86b-vdW": 1.24}, "the path's highest hop that moves the guest": {"in which": "the guest moves 2.32 Å", "its top over the lowest pair, eV": {"r²SCAN": 1.17, "PBEsol": 1.14, "RPBE": 1.07, "optB86b-vdW": 1.04}}, "directions": "That barrier is for travel within the (0 1 0) plane or any equivalent. A vacancy that goes further than 4.8 Å from the guest wasn't tried, and might open more directions at that barrier.", "migration barrier in all three dimensions (an upper bound), eV": {"r²SCAN": 2.52, "PBEsol": 2.46, "RPBE": 2.31, "optB86b-vdW": 2.36}, "agreement": "r²SCAN, PBEsol, RPBE and optB86b-vdW put the migration barrier from 1.04 to 1.17 eV, a spread of 11% of r²SCAN's value."}, "rates": {"about": "Each is log₁₀ of a rate in s⁻¹, as ν exp(−E/kT) with that functional's energy. ν is 2.4 THz, the frequency in a sine-shaped well of the limiting hop's r²SCAN height, length and mass. That leaves out the entropy and the number of equivalent hops, which can add two or more decades, and an error of 0.1 eV is 0.75 decades at 400 °C.", "one pair's passages over the highest saddle": {"100 °C": {"r²SCAN": -3.4, "PBEsol": -3.0, "RPBE": -2.0, "optB86b-vdW": -1.7}, "400 °C": {"r²SCAN": 3.7, "PBEsol": 3.9, "RPBE": 4.4, "optB86b-vdW": 4.6}, "800 °C": {"r²SCAN": 6.9, "PBEsol": 7.1, "RPBE": 7.4, "optB86b-vdW": 7.5}}}, "the lowest form, in r²SCAN": {"form": "The guest is on a site of Si, 0.06 Å from its centre. Empty site: Si (4.7 Å from the guest).", "guest's nearest atoms' distances, Å": {"Si": [2.47, 2.47, 2.47, 2.49, 2.93, 2.98, 3.09, 3.1], "Ti": [2.72, 2.74, 2.78, 2.79]}, "guest's Bader charge, e": -0.91, "guest's Bader volume, Å³": 17.1, "guest's moment, μB": 0.0, "relaxation volume, Å³": -0.8, "atoms around the guest (x y z from it, Å)": "Si -1.74 0.06 -1.76; Si 1.73 0.07 -1.76; Si 1.74 0.07 1.76; Si -1.74 0.03 1.78; Ti 0.01 -1.98 1.86; Ti -0.01 -1.99 -1.89; Ti -1.83 2.09 0.00; Ti 1.83 2.10 0.00; Si 1.70 -2.39 -0.01; Si -1.71 -2.45 0.01; Si 0.00 2.53 1.76; Si 0.00 2.54 -1.77"}, "the highest saddle, in r²SCAN": {"on a hop in which": "the guest moves 2.32 Å", "guest's nearest atoms' distances, Å": {"Ti": [2.6, 2.61], "Si": [2.61, 2.65, 2.65, 2.67, 2.7, 2.71]}, "guest's Bader charge, e": -0.63, "guest's Bader volume, Å³": 18.9, "guest's moment, μB": 0.0, "relaxation volume, Å³": -2.0, "atoms around the guest (x y z from it, Å)": "Ti 1.01 2.17 -1.02; Ti -0.96 -2.21 0.99; Si -0.79 2.34 0.82; Si 0.83 -2.36 -0.86; Si -2.52 -0.04 0.81; Si -0.80 -0.05 2.55; Si 2.56 0.00 -0.84; Si 0.84 0.02 -2.58; Ti -2.64 1.98 -0.91; Ti 0.91 1.97 2.67; Ti -0.87 -2.00 -2.70; Ti 2.69 -2.02 0.88"}, "path": {"about": "Energies here are r²SCAN's with the quicker settings, over form A, which is the lowest with the final ones. These hops can be repeated without end, and each round advances the guest by 1.76 Å along [1 0 0] on average.", "forms": {"A": {"energy, eV": 0.0, "form": "The guest is on a site of Si, 0.06 Å from its centre. Empty site: Si (4.7 Å from the guest)."}, "B": {"energy, eV": 0.4, "form": "The guest is on a site of Si, 0.05 Å from its centre. Empty site: Si (3.5 Å from the guest)."}, "C": {"energy, eV": 0.45, "form": "The guest is on a site of Si, 0.12 Å from its centre. Empty site: Si (2.4 Å from the guest)."}}, "hops": [{"from": "B", "to": "C", "in which": "an atom of Si moves 2.3 Å", "top, eV": 0.97}, {"from": "C", "to": "C", "in which": "the guest moves 2.32 Å", "top, eV": 1.14}, {"from": "C", "to": "B", "in which": "an atom of Si moves 2.3 Å", "top, eV": 0.97}]}, "run_times": ["r²SCAN relaxation of the perfect supercell, in our DFT code (120 atoms): 64 s on 16 vCPUs (AMD EPYC).", "r²SCAN single points at the full cutoff, on the fine mesh with a search for lower electronic states, and on the coarse mesh, in our DFT code, 9 runs (119 to 120 atoms): 25 to 46 s each on one H100.", "single points in PBEsol, RPBE, optB86b-vdW, in our DFT code, 4 runs (119 to 120 atoms): 9 to 51 s each on one H100.", "relaxations of a reference crystal or molecule in each functional, in our DFT code, 8 runs (1 to 8 atoms): 5 to 69 s each on 8 vCPUs (AMD EPYC, Intel Xeon).", "a search for forms and paths with the learned potential PET-OMat-S 1.0, which only proposes structures (119 atoms): 556 s on 8 vCPUs (AMD EPYC).", "a stretch of the search for the lowest path, which is many r²SCAN relaxations and elastic bands, in our DFT code (119 atoms): 169 s on one H100.", "a search for single sites' forms with the learned potential PET-OMat-S 1.0, which only proposes structures, 2 runs (119 to 120 atoms): 117 to 196 s each on 4 vCPUs (AMD EPYC, Intel Xeon).", "r²SCAN relaxations of one site, in our DFT code, 2 runs (119 to 120 atoms): 153 to 323 s each on 8 vCPUs (AMD EPYC, AMD EPYC 9755)."]}